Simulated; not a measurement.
{"formula": "TlYCl4", "space_group": "C2/c", "property": "Bader charges", "method": {"name": "r²SCAN+rVV10, with Bader's analysis of the density", "program": "our DFT code", "known_error": "In our tests on over 100 crystals, our DFT code's and VASP's mean charges of an element differed by 0.01 e in the median, and by about 0.3 e at most, in perchlorates, where our DFT code's match a calculation with all the electrons."}, "notes": ["A Bader charge is not an oxidation state: in a salt it's usually smaller, and in an alloy it also counts how the atoms share the space.", "Our own script averages the atoms' charges, and gives any maximum of the density on a bond between two like atoms of a non-metal or metalloid to those atoms.", "The values leave out spin–orbit coupling.", "The remaining notes are on the crystal's structure and ground state.", "The gap of a halide in r²SCAN+rVV10 is typically 25 to 35% too narrow, by our tests."], "structure": {"cell": {"a": 9.326, "b": 14.205, "c": 6.659, "beta": 124.36}, "sites": [["Tl", "4e", 0, 0.1393, 0.25], ["Y", "4e", 0, 0.5877, 0.25], ["Cl", "8f", 0.1604, 0.2856, 0.6767], ["Cl", "8f", 0.2063, 0.4593, 0.2178]], "relaxed_in": "r²SCAN+rVV10", "starting_structure": "a calculated one from the Alexandria database"}, "values": {"mean_charges_e": {"Tl": 0.78, "Y": 2.18, "Cl": -0.74}, "mean_basin_volumes_Å3": {"Tl": 31.7, "Y": 14.3, "Cl": 32.5}}, "ground_state": {"method": "r²SCAN+rVV10", "program": "our DFT code", "energy_above_hull_meV_per_atom": 50, "magnetic_order": "none"}, "notes_on_the_results": {"notes": ["The basins leave out 3% of the cell, where the density is under 0.001 electrons per bohr³."]}, "run_times": {"this_property": ["Our DFT code, r²SCAN+rVV10 single point with Bader charges (12 atoms, 120 k-points): 18 s on 16 vCPUs (Intel Xeon)."]}}